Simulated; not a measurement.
{"formula": "NaAlGe", "space_group": "P4/nmm", "property": "sound speeds, the Debye temperature, and rough estimates of the thermal conductivity", "method": {"name": "Christoffel's equation for sound, starting from the crystal as relaxed in LDA", "program": "dft", "run_in": "LDA", "by_quantity": ["Debye temperature, longitudinal speed of sound, transverse speed of sound: LDA, from the elastic constants"], "in_general": "The elastic constants, from strained cells in the ground state's own method, give the speeds and the Debye temperature. Cahill's model gives the conductivity of a glass, and Slack's formula a rough one for the crystal, with no scattering calculated and the anharmonicity guessed from Poisson's ratio. In our test on 51 measured crystals, with r²SCAN's elastic constants, Slack's was typically off by a factor of 2.6, either way. The ground state's own program gives the stresses. Our own scripts fit the elastic constants to them, and apply the published formulas."}, "values": {"longitudinal_sound_speed_of_a_polycrystal_in_km/s": 4.7, "shear_sound_speed_of_a_polycrystal_in_km/s": 2.65, "Debye_mean_of_the_sound_speeds_in_km/s": 2.94, "highest_sound_speed_in_any_direction_in_km/s": 5.06, "lowest_sound_speed_in_any_direction_in_km/s": 2.33, "acoustic_impedance_of_a_polycrystal_in_MRayl": 15.8, "Debye_temperature_from_the_elastic_constants_in_K": 321, "least_lattice_thermal_conductivity_at_300_K_by_Cahill's_model_in_W/(m_K)": 0.7, "lattice_thermal_conductivity_at_300_K_by_Slack's_formula_in_W/(m_K)": null}, "structure": {"origin_choice": 2, "cell": {"a": 4.098, "c": 7.217}, "sites": [["Na", "2c", 0.25, 0.25, 0.3625], ["Al", "2a", 0.75, 0.25, 0], ["Ge", "2c", 0.25, 0.25, 0.7827]], "relaxed_in": "LDA", "starting_structure": "a measured one from the Crystallography Open Database"}, "notes_on_the_results": {"notes": ["Sound, from the elastic constants by the DFT code's LDA: in a polycrystal 4.70 km/s lengthwise and 2.65 in shear, from a bulk modulus of 42.7 GPa, a shear modulus of 23.5 GPa and a density of 3.36 g/cm³. Its acoustic impedance is 15.8 MRayl.", "The three waves' speeds in km/s are 5.06, 2.59 and 2.33 along a; 4.58, 2.59 and 2.59 along c. Over all directions they range from 2.33 to 5.06.", "Debye temperature: 321 K, from a mean speed of 2.94 km/s, which is over the single crystal's directions and weights the slowest waves most.", "Cahill's model gives 0.70 W/(m K) at 300 K for the conductivity that its lattice would have as a glass, which is roughly the least that it could have.", "In LDA it is a metal, whose electrons carry and scatter heat, so Slack's estimate is left out."]}, "run_times": {"this_calculation": ["LDA relaxation in a fixed cell for the elastic constants, 4 runs (6 atoms, 2,890 k-points): from 10 s (2 steps) to 30 s (6 steps) on 16 vCPUs (AMD EPYC), summing to 80 s."]}}